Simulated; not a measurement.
{"formula": "In3AlO6", "space_group": "R-3", "property": "doping limits", "method": {"name": "r²SCAN supercells of the charged native defects, at one k-point, corrected for their size, and set against HSE06's band edges", "program": "VASP 6.6.1, with our DFT code for the band edges and the permittivity, and pydefect 0.10.1 for the correction", "known_error": "Where two crystals' limits differed by 0.75 eV or more, the one with the lower value had reached the higher measured carrier density in 26 of 26 p-type pairs, mostly against three oxides, and 36 of 47 n-type ones, and in wide gaps the limits can be too hopeful by 0.7 eV or more."}, "notes": ["The limits are from vacancies of In, Al and O; interstitial In, Al and O; the antisites O on Al, O on In, Al on O, In on O and In on Al. Net charges are in brackets, with any spin. With its electrons paired, each is taken at its usual charges, or, if it has none, at growing charges of both signs, up to one that is too great for it, and beyond 4 only as far as its ions' full charges lead. Unpaired electrons are tried where one of those states has a level for them. A listed state needn't be the defect's stable one anywhere in the gap, and at a high charge may include carriers that the host traps beside it. The supercell has 80 atoms, and its images lie 10.5 Å apart. There, at one mean-value k-point, away from Γ, VASP relaxed 97 defect structures with PBEsol, and then, with r²SCAN, each defect's best at each charge that it held. A relaxation stops, often at its first step in the second functional, once it is predicted to gain under 4 meV more in the first or 8 meV in the second, and that gain is counted. One that runs out of steps may have up to 50 meV left. The size correction (after Kumagai and Oba) uses a static permittivity of 10.0 to 11.1 by axis.", "A limit is the Fermi level at which the first of these native defects costs nothing, and says nothing of whether a dopant dissolves or is shallow.", "The remaining notes are on the crystal's structure and ground state.", "The gap of an oxide of Zn, Cd, In or tetravalent Sn in r²SCAN is often half the real one."], "caution": "Some of these results are doubtful; see the notes after them.", "values": {"host_band_gap_eV": 3.34, "p_type_limit_above_valence_band_eV": 0.94, "n_type_limit_below_conduction_band_eV": -1.38, "growth_for_these_limits": "the best for each doping"}, "structure": {"cell": {"a": 8.851, "c": 10.459}, "sites": [["In", "18f", 0.0422, 0.267, 0.2066], ["Al", "3a", 0, 0, 0], ["Al", "3b", 0, 0, 0.5], ["O", "18f", 0.0246, 0.1979, 0.4031], ["O", "18f", 0.0265, 0.1829, 0.8877]], "relaxed_in": "r²SCAN", "starting_structure": "a calculated one from the Alexandria database"}, "ground_state": {"method": "r²SCAN", "program": "our DFT code", "energy_above_hull_meV_per_atom": 25, "magnetic_order": "none"}, "notes_on_the_results": {"notes": ["Aligned by the mean electrostatic potential, HSE06's valence-band top lies 0.76 eV below r²SCAN's, and its conduction-band bottom 0.20 eV above r²SCAN's, whose gap is 2.38 eV with the supercell's settings. The chemical potentials are bounded by the crystal's competing phases, calculated in our DFT code with r²SCAN at 0 K, and by O₂ at 1000 K and 1 bar, with free energies from CODATA and the NIST-JANAF tables. Any lower form of its own formula is ignored. These energies put the crystal 25 meV per atom above its competing phases of other formulas, which is within the functional's error, so it is taken as level with them, which narrows the chemical potentials' range or fixes them.", "p-type limit: 0.94 eV, counted from the valence-band top into the gap. With the Fermi level there, the O vacancy (2+) costs nothing. This is with chemical potentials, counted from the elements at 0 K, of −2.98 eV for In, −6.62 eV for Al and −1.10 eV for O, in equilibrium with O₂ gas at 1000 K and 1 bar, solid Al₂O₃ from the Materials Project and solid In₂O₃ from the Materials Project.", "In that growth, with the Fermi level at the valence-band top, the formation energies, in the order in which the donors would pin it, are −1.89 eV for the O vacancy (2+), −1.97 eV for interstitial Al (3+), −1.48 eV for Al on O (5+), −0.50 eV for interstitial In (3+), 0.29 eV for In on O (5+), 0.51 eV for Al on O (4+, spin 1/2), 0.90 eV for In on O (4+, spin 1/2), 1.74 eV for In on O (3+), 2.25 eV for Al on O (3+), 0.76 eV for the O vacancy (+, spin 1/2), 2.59 eV for interstitial In (2+, spin 1/2), 5.03 eV for O on In (2+, spin 3/2), 5.09 eV for In on O (2+, spin 1/2), 5.70 eV for O on In (+, spin 1), 5.96 eV for interstitial In (+), 7.27 eV for O on Al (+) and 8.66 eV for In on O (+). Around the O vacancy (2+), its nearest Al (at first 1.94 Å away) moves about 0.25 Å outwards, and its 3 nearest In (at first 2.13 to 2.26 Å away) move about 0.2 Å outwards.", "n-type limit: −1.38 eV, counted from the conduction-band bottom into the gap, and so inside the band. Only with the Fermi level there would the In vacancy (3−) cost nothing. This is with chemical potentials, counted from the elements at 0 K, of 0.00 eV for In, −3.64 eV for Al and −3.08 eV for O, in equilibrium with elemental In, solid Al₂O₃ from the Materials Project and solid In₂O₃ from the Materials Project.", "In that growth, with the Fermi level at the conduction-band bottom, the formation energies, in the order in which the acceptors would pin it, are 4.15 eV for the In vacancy (3−), 4.94 eV for the Al vacancy (3−), 9.80 eV for O on In (5−), 10.68 eV for O on Al (5−), 4.33 eV for interstitial O (2−), 9.56 eV for O on In (4−, spin 1/2), 10.65 eV for O on Al (4−, spin 1/2), 5.50 eV for the In vacancy (2−, spin 1/2), 8.89 eV for O on In (3−), 6.23 eV for the Al vacancy (2−, spin 1/2), 10.05 eV for O on Al (3−), 9.21 eV for O on In (2−, spin 1/2), 10.43 eV for O on Al (2−, spin 1/2), 5.23 eV for interstitial O (−, spin 1/2), 10.07 eV for O on In (−) and 11.21 eV for O on Al (−). Where a defect costs more at a greater charge, by these energies it never takes that charge with the Fermi level in the gap. Around the In vacancy (3−), its 6 nearest O (at first 2.13 to 2.26 Å away) move by 0.1 to 0.3 Å outwards.", "HSE06 often falls short in a gap this wide. DD-RSH-CAM, a hybrid whose exact exchange follows the crystal's screening in r²SCAN, puts the band edges 4.5 eV apart, by our DFT code and without spin–orbit coupling. In oxides that is often 0.5 eV or more too wide. With its edges in place of HSE06's, the same defects would give a p-type limit of 1.92 eV and an n-type limit of −1.15 eV. In our tests on four oxides and nitrides, published n-type limits lay within about 0.2 eV of DD-RSH-CAM's, and three p-type ones between the two hybrids'.", "O on Al (3+), O on Al (2+) and O on In (3+) are left out, since each doesn't hold that charge here, and takes electrons from the valence band or from distant atoms. Al on O (+), Al on O (−), In on O (−), In on Al (2−) and In on Al (−) are left out, since each doesn't hold that charge here, and gives electrons to the conduction band or to distant atoms. Whether a defect holds a charge was tested only in PBEsol or r²SCAN, so a state that is left out might be held with the Fermi level between r²SCAN's band edge and HSE06's. The n-type limit lies beyond r²SCAN's own band edge, so such a state could pin the Fermi level sooner. A hole or an electron in a wide orbital that is made of a band's own states is taken to move with that band's edge from r²SCAN to HSE06. The formation energies above include that change, which is 0.40 eV for interstitial In (+), 0.20 eV for interstitial In (2+, spin 1/2), 0.40 eV for In on O (+) and 0.20 eV for In on O (2+, spin 1/2). Far inside a band, a charge state that wasn't calculated can form first. So may one that the defect doesn't hold at the band's edge. Such a limit can therefore be too hopeful, by up to about 1 eV."]}, "run_times": {"this_property": ["Our DFT code, r²SCAN single point (20 atoms, 54 k-points): 8 s on 4 vCPUs (AMD EPYC).", "Our DFT code, HSE06 single point with band energies (20 atoms, 54 k-points, bands at 2 k-points): 81 s on 16 vCPUs (AMD EPYC).", "Our DFT code, r²SCAN single point with band energies (20 atoms, 81 k-points, bands at 4 k-points): 9 s on 4 vCPUs (AMD EPYC).", "Our DFT code, r²SCAN DFPT Γ-point phonons, permittivity and Born charges with their ground state (20 atoms, 81 k-points, further k-points of its own for the field's response): 68 s on 16 vCPUs (AMD EPYC).", "pydefect, finite-size charge corrections, 132 runs: 1 to 3 s each on 4 vCPUs, summing to 4.8 min.", "Our DFT code, r²SCAN DFPT permittivity and Born charges with their ground state (20 atoms, 81 k-points, further k-points of its own for the field's response): 4 s on one H100 GPU.", "Our DFT code, RPA@r²SCAN dielectric matrix at one q-point with its ground state (20 atoms, 4 k-points, 987 empty bands, 150 eV screening cutoff): 19 s on 16 vCPUs (AMD EPYC).", "Our DFT code, DD-RSH-CAM single point (20 atoms, 54 k-points): 61 s on 16 vCPUs (AMD EPYC).", "Our DFT code, DD-RSH-CAM's screened stand-in single point with band energies (20 atoms, 54 k-points, bands at 2 k-points): 83 s on 16 vCPUs (Intel Xeon).", "Its runs, timed or not, include those on the perfect crystal, and any on an element, but not those behind its hull of competing phases."]}}